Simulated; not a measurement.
{"formula": "NaTlFe2I8", "space_group": "C2/m", "property": "relaxed structure and formation energy", "method": {"name": "r²SCAN+U+rVV10 (U = 2.5 eV on Fe)", "program": "our DFT code", "known_error": "On oxides and halides with a U in our tests, it missed measured formation enthalpies by 0.03 eV per atom and volumes by 2% on average. Its competing phases and elements may have used any of our builds. Put on one zero, their energies agreed within 0.13 meV per atom in nine of ten, but about one magnetic run in fifty ended in another state."}, "notes": ["A learned potential took the relaxation's first steps, and DFT finished it. No distortion of lower symmetry was looked for, except any that an order of spins or orbitals brings, so the crystal may be unstable against one.", "The values with spin–orbit coupling rest on a further run, with no atom moved and the spins started along c. All the others leave it out. In our tests on six compounds, our DFT code and VASP differed by 0.01 eV per atom on average in the coupling's effect on the formation energy.", "The hull is built from a list of measured and predicted phases of these elements, in the same method. Most of those were relaxed by a learned potential and then loosely by DFT, which in a few left the potential's cell as it was.", "The energies of the metals with a U, and of O₂, F₂ and Cl₂, each have a shift that is fitted to measured formation enthalpies.", "A label such as I1 counts that element's sites, in the structure's order.", "Through its 6 I, Na shares edges with 2 Tl, and corners with 6 Fe. Through its 6 I, Tl shares edges with 2 Na, and corners with 6 Fe. Through its 4 I, Fe shares corners with 3 Na and 3 Tl.", "The formation energy is relative to bcc Na, hcp Tl, Fe's fitted energy and solid I₂.", "Our list of phases has no other structure of this formula, so none was compared.", "Its gap is called direct or indirect in the zone of the magnetic cell, which is twice as large as the crystal's primitive cell and folds its bands.", "In our tests on five chlorides and bromides, the gap in r²SCAN with a U was up to 1.5 eV too narrow.", "With spin–orbit coupling a gap in r²SCAN+U+rVV10 is usually too narrow, so it needn't be nearer the real one than the gap without.", "r²SCAN+U+rVV10 can choose the wrong magnetic order, or give one to a crystal that really has none."], "caution": "Some of these results are doubtful; see the notes after them.", "structure": {"cell": {"a": 11.914, "b": 8.468, "c": 9.938, "beta": 94.17}, "sites": [["Na", "2a", 0, 0, 0], ["Tl", "2c", 0, 0, 0.5], ["Fe", "4i", 0.3851, 0, 0.2314], ["I", "4i", 0.2625, 0, 0.0117], ["I", "4i", 0.287, 0, 0.4502], ["I", "8j", 0.017, 0.2573, 0.2326]], "relaxed_in": "r²SCAN+U+rVV10 (U = 2.5 eV on Fe)", "before_relaxation": {"source": "a calculated one from the Alexandria database", "space_group": "C2/m", "cell": {"a": 12.576, "b": 8.589, "c": 10.298, "beta": 91.93}, "sites": [["Na", "2a", 0, 0, 0], ["Tl", "2c", 0, 0, 0.5], ["Fe", "4i", 0.3764, 0, 0.2342], ["I", "4i", 0.26, 0, 0.0287], ["I", "4i", 0.2771, 0, 0.4444], ["I", "8j", 0.0001, 0.2589, 0.233]]}}, "values": {"formation_energy_eV_per_atom": -0.499, "energy_above_hull_meV_per_atom": 89, "band_gap_eV": 1.38, "gap_is_direct": false, "least_direct_gap_eV": 1.39, "density_g_per_cm3": 4.5, "volume_Å3_per_atom": 41.67, "magnetic_order": "antiferromagnetic", "kind_of_order_is_decided_in_this_method": true, "net_moment_μB_per_formula_unit": 0.0, "formation_energy_with_spin_orbit_eV_per_atom": -0.477, "band_gap_with_spin_orbit_eV": 1.26, "dimensions_of_bonding": 3, "is_polar": false, "nearest_neighbours_Å": {"Fe–I": 2.54, "Na–I": 3.12, "Tl–I": 3.45}, "neighbours": {"Na": "6 I (2 at 3.12 and 4 at 3.17 Å) [NaI₆ octahedron, angles 87 to 93°]", "Tl": "6 I (4 at 3.45 and 2 at 3.49 Å) [TlI₆ octahedron, angles 77 to 103°]", "Fe": "4 I (2 at 2.54 and 2 at 2.59 Å) [FeI₄ tetrahedron, angles 105 to 118°]", "I1": "1 Fe at 2.54 Å and 1 Na at 3.12 Å", "I2": "1 Fe at 2.54 Å and 1 Tl at 3.49 Å (Fe–I–Tl 130°)", "I3": "1 Fe at 2.59 Å, 1 Na at 3.17 Å and 1 Tl at 3.45 Å"}, "lowest_mixture_of_other_formulas": [{"formula": "FeI2", "space_group": "C2/m", "share_of_atoms": 0.5, "formation_energy_eV_per_atom": -0.431, "structure_is_from": "the Materials Project"}, {"formula": "TlI3", "space_group": "Pnma", "share_of_atoms": 0.333, "formation_energy_eV_per_atom": -0.383, "structure_is_from": "the Materials Project"}, {"formula": "NaI", "space_group": "Fm-3m", "share_of_atoms": 0.167, "formation_energy_eV_per_atom": -1.472, "structure_is_from": "the Materials Project"}], "energy_above_that_mixture_meV_per_atom": 89}, "notes_on_the_results": {"notes": ["In its magnetic order, a distortion shifts atoms by up to 0.01 Å, which is averaged out in the structure that is given.", "Occupations of the d shells' natural orbitals, out of 1 for each spin, with U = 2.5 eV on Fe: Fe, majority 1.00 × 5 and minority 0.31 × 2, 0.29, 0.13, 0.11.", "Its band edges weren't searched for again with spin–orbit coupling, so its gap with that may be too wide."]}, "run_times": {"relaxation_and_ground_state": ["The learned potential PET-OMat, first guess at the structure, which DFT may not use (12 atoms): 10 s on 4 vCPUs (AMD EPYC).", "Our DFT code, r²SCAN+U+rVV10 single point, 8 runs (12 atoms): from 14 s (16 k-points, light settings) to 66 s (18 k-points, spin-polarised, light settings) on 4 vCPUs (Intel Xeon), summing to 4.8 min.", "Our DFT code, r²SCAN+U+rVV10 single point, 10 runs (24 atoms, spin-polarised, light settings): from 9 s to 31 s (both of those: 8 k-points) on 16 vCPUs, summing to 3.2 min.", "Our DFT code, r²SCAN+U+rVV10 relaxation, 5 runs (spin-polarised): from 16 s (12 atoms, 24 k-points, 2 steps) to 4.0 min (24 atoms, 48 k-points, 4 steps) on 16 vCPUs (Intel Xeon), summing to 6.2 min.", "Our DFT code, r²SCAN+U+rVV10 single point with band energies, 4 runs (24 atoms, spin-polarised): from 72 s (12 k-points, bands at 15 k-points) to 6.0 min (48 k-points, bands at 75 k-points) on 16 vCPUs (Intel Xeon), summing to 13 min.", "Our DFT code, r²SCAN+U+rVV10+SOC single point with band energies (24 atoms, 12 k-points, bands at 15 k-points): 3.1 min on 16 vCPUs (Intel Xeon).", "Together these used 7.1 vCPU-hours."]}}